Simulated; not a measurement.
{"formula": "IrO3", "space_group": "P6_322", "property": "Mössbauer parameters", "of": {"nucleus": "193Ir"}, "method": {"name": "r²SCAN", "program": "dft", "known_error": "These runs use's own PAW data, which differ from the ground state's."}, "notes": ["Spin–orbit coupling is left out, which can move the gradients at and beside Ir. In our tests it moved some heavy elements' by next to nothing, and Bi's in Bi₂Se₃ by over half."], "values": {"sites": {"Ir": {"isomer_shift_mm_per_s": 0.58, "quadrupole_splitting_mm_per_s": 1.56, "Vzz_1e21_V_per_m2": 10.1, "asymmetry": 0, "Vzz_axis": "along c"}}}, "structure": {"cell": {"a": 4.719, "c": 4.338}, "sites": [["Ir", "2c", "1/3", "2/3", 0.25], ["O", "6g", 0.3378, 0, 0]], "relaxed_in": "r²SCAN", "starting_structure": "a calculated one from the Alexandria database"}, "ground_state": {"method": "r²SCAN", "program": "dft", "energy_above_hull_meV_per_atom": 106, "magnetic_order": "none"}, "notes_on_the_results": {"notes": ["The parameters are for atoms at rest. Velocities are for the γ ray of 73 keV. The splitting has the sign of eQVzz, for the ground level's tabulated quadrupole moment Q of +751 mb (Stone, IAEA, INDC(NDS)-0833, 2021).", "By Löwdin's projections in the DFT code, Ir's d orbitals hold 6.64 electrons, and dxy + dx²−y² − (dxz + dyz)/2 − dz² is +0.13, with z along the axis of Vzz. These counts move charge from anions to cations, so they compare only between sites with like neighbours, and to about 0.03 electron. A positive imbalance makes Vzz more positive, but uneven p orbitals, which aren't counted, often outweigh it.", "The isomer shift is against Ir metal, from the density at the nucleus by a straight line that is fitted to the measured shifts of 7 sites. So few sites make the known error itself unsure, and five of them are complex ions, which we calculated in salts of our own choice."]}, "run_times": {"this_property": ["r²SCAN single point with electric field gradients (8 atoms, 5,491 k-points): 67 s on 4 vCPUs (Intel Xeon).", "r²SCAN single point with electric field gradients on a coarser k-mesh as a check (8 atoms, 2,940 k-points): 43 s on 4 vCPUs (Intel Xeon).", "r²SCAN single point (8 atoms, 1,452 k-points): 15 s on 4 vCPUs (AMD EPYC).", "Together these used 8.3 vCPU-minutes."]}}